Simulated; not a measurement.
{"formula": "FeZr2F11", "space_group": "Ibam", "property": "magnetic ground state among collinear orders", "method": {"name": "r²SCAN+U (U = 2.5 eV on Fe)", "program": "dft", "known_error": "On oxides and halides with a U in our tests, it told rightly whether a magnet has a net moment or is an antiferromagnet in 158 of 184, missed measured ordered moments by 0.3 μB on average, and gave an order to 10 of 11 that really have none. Its competing phases and elements may have used any of our builds. Put on one zero, their energies agreed within 0.13 meV per atom in nine of ten, but about one magnetic run in fifty ended in another state."}, "notes": ["The moments are spins alone, and a site's is that within a sphere whose radius is about 0.4 of its atom's shortest bond.", "A label such as F3 counts that element's sites, in the structure's order.", "In our tests on five chlorides and bromides, the gap in r²SCAN with a U was up to 1.5 eV too narrow. We have tested no fluoride, whose gap may be several eV too narrow."], "caution": "Some of these results are doubtful; see the notes after them.", "structure": {"cell": {"a": 7.813, "b": 9.629, "c": 10.128}, "sites": [["Fe", "4a", 0, 0, 0.25], ["Zr", "8j", 0.1264, 0.311, 0], ["F", "4d", 0.5, 0, 0], ["F", "8j", 0.1369, 0.7155, 0], ["F", "16k", 0.0801, 0.137, 0.131], ["F", "16k", 0.2354, 0.3995, 0.1527]], "relaxed_in": "r²SCAN+U (U = 2.5 eV on Fe)", "starting_structure": "a calculated one from the Alexandria database"}, "values": {"magnetic_order": "antiferromagnetic", "kind_of_order_is_decided_in_this_method": true, "net_moment_μB_per_formula_unit": 0.0, "site_moments_μB": {"Fe": [4.07, -4.07], "F3": [0.1, -0.1]}, "list_of_orders": [{"order": "the ground state's order (spins opposed in all of the Fe–Fe pairs at 5.06 Å and none at 6.20 Å)", "energy_meV_per_magnetic_atom": -1.2}, {"order": "spins opposed in all of the Fe–Fe pairs at 5.06 Å and half at 6.20 Å", "energy_meV_per_magnetic_atom": -0.9}, {"order": "spins opposed in all of the Fe–Fe pairs at 5.06 Å and all at 6.20 Å", "energy_meV_per_magnetic_atom": -0.7}, {"order": "spins opposed in half of the Fe–Fe pairs at 5.06 Å and half at 6.20 Å", "energy_meV_per_magnetic_atom": -0.6}, {"order": "parallel spins", "energy_meV_per_magnetic_atom": 0}]}, "ground_state": {"method": "r²SCAN+U", "program": "dft", "energy_above_hull_meV_per_atom": 102}, "notes_on_the_results": {"notes": ["By their coarse meshes of k-points, the list's energies can be several meV off.", "Spins are opposed in all of the Fe–Fe pairs at 5.06 Å and in none at 6.20 Å. The spins form alternating (001) layers, 5.1 Å apart.", "This is the lowest state found from eight collinear starts. The list's distances and energies, per Fe, are from rougher runs with fewer k-points, on the structure relaxed from parallel spins. With the full k-points, and relaxed only where that promised a gain, this state lies 1.2 meV per Fe below parallel spins. Relaxing this order promised next to no gain, so its structure is the one to which the parallel start relaxed. The list leaves out further states, from −0.5 up."]}}